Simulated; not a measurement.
{"formula": "Ca(AsF6)2", "space_group": "P-4m2", "property": "quasiparticle band gap", "method": {"name": "G₀W₀ from r²SCAN, without phonons or spin–orbit coupling, but for the values that name the coupling", "program": "dft", "known_error": "In our tests on 11 crystals to which it gave over 7 eV, G₀W₀ from r²SCAN missed the measured band gap by 0.45 eV on average and by up to 0.9, and was too wide in all five oxides and too narrow in three of four fluorides."}, "notes": ["For the gap with spin–orbit coupling, each band edge is moved as the coupling moves it in r²SCAN.", "Excitons absorb light below this gap: in our calculations on halides by 0.1 eV in a network with a narrow gap, as in PbI₂, and by 0.5 to 2.3 eV where the gap is wide or the complexes are separate, as in NaCl, LiF and Cs₂TiBr₆.", "The DFT code gives the quasiparticle levels, and our own scripts extrapolate them in plane waves and k-points and interpolate them onto a denser mesh of k-points."], "caution": "Some of these results are doubtful; see the notes after them.", "structure": {"cell": {"a": 5.281, "c": 7.47}, "sites": [["Ca", "1a", 0, 0, 0], ["As", "2g", 0, 0.5, 0.2522], ["F", "2g", 0, 0.5, 0.0123], ["F", "2g", 0, 0.5, 0.4778], ["F", "8l", 0.2269, 0.2619, 0.2347]], "relaxed_in": "r²SCAN+rVV10", "starting_structure": "a calculated one from the Materials Project"}, "values": {"band_gap_eV": 11.14, "gap_type": "indirect, but nearly direct", "valence_top_at": "M", "conduction_bottom_at": "Γ", "least_direct_gap_eV": 11.18, "least_direct_gap_at": "Γ", "numerical_error_eV": 0.11, "quasiparticle_weight_at_valence_top": 0.82, "quasiparticle_weight_at_conduction_bottom": 0.87, "gap_between_the_same_states_in_r²SCAN_eV": 6.39, "gap_between_the_same_states_with_bare_exchange_eV": 19.0, "band_gap_with_spin_orbit_eV": 11.14, "least_direct_gap_with_spin_orbit_eV": 11.17}, "ground_state": {"method": "r²SCAN+rVV10", "program": "dft", "energy_above_hull_meV_per_atom": 42, "band_gap_eV": 6.36, "magnetic_order": "none"}, "notes_on_the_results": {"notes": ["G₀W₀ starts from r²SCAN without rVV10, whose gap on this structure is 6.39 eV.", "Other k-points, in another valley or along a flat band, lie so near an edge in energy that whether the gap is direct is too close to tell. Taken at face value, the valence band is 0.04 eV lower at Γ than at M.", "On 32 k-points, with the screening and the empty bands cut off at 100 eV, G₀W₀'s gap is an unconverged 10.88 eV. Extrapolating the mesh, from 16 and 32 points, changes that by −0.01 eV. Extrapolating the basis, by runs with harder PAW files and cutoffs of up to 260 eV on a coarser mesh, and by a remainder that is fitted to higher cutoffs in small cells, changes it by +0.27 eV. The numerical error is about ±0.11 eV, mostly from the basis.", "Leaving out phonons usually makes so wide a gap wider than the real one, but G₀W₀ itself can fall short here, and the two errors then partly cancel: against measured gaps with the phonons' narrowing removed, G₀W₀ from r²SCAN was 0.3 eV too narrow in MgO and 0.9 in LiF.", "Spin–orbit coupling changes r²SCAN's gap by under 0.02 eV.", "The remaining notes are on the crystal's structure and ground state.", "The crystal lies 42 meV per atom above another structure of this formula, one built by analogy with a form of MnAs₂F₁₂, in space group I-42d."]}, "run_times": {"this_property": ["G₀W₀@r²SCAN quasiparticle energies with their ground state, 5 runs (15 atoms): from 9 s (4 k-points, 535 bands, 100 eV screening cutoff) to 62 s (32 k-points, 535 bands, 100 eV screening cutoff) on 4 vCPUs (AMD EPYC), summing to 2.6 min.", "G₀W₀@r²SCAN quasiparticle energies with their ground state (15 atoms, 4 k-points, 2,045 bands, 260 eV screening cutoff): 37 s on 16 vCPUs (AMD EPYC).", "r²SCAN single point, 2 runs (15 atoms): 9 s (75 k-points) and 12 s (245 k-points) on 4 vCPUs (AMD EPYC).", "r²SCAN single point with band energies, 2 runs (15 atoms, 75 k-points): 10 s (bands at 6 k-points) and 12 s (bands at 40 k-points) on 4 vCPUs (AMD EPYC).", "r²SCAN+SOC single point with band energies (15 atoms, 75 k-points, with a search for the band edges over many further k-points): 13 s on 16 vCPUs (AMD EPYC).", "Together these used 27 vCPU-minutes."]}}